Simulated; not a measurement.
{"property": "formation energy and charge levels of a defect in a 2D semiconductor or insulator", "host": "monolayer WTe₂ (2H)", "formula": "WTe2", "defect": "O on a site of Te", "symbol": "O_Te", "series": ["Atoms on a site of Te, in monolayer WTe₂, with what is put in changing", "Monolayers with O on the site of an anion, with the host changing"], "method": "Plane-wave PAW DFT in our DFT code, on a free-standing monolayer that repeats only in its plane, with no symmetry and no vibrations. r²SCAN+rVV10 made 58 rough relaxations in a cell of 36 sites at one k-point, from different sites, remade bonds, random moves and net spins, and from the lowest neutral shapes among 120 relaxations in the learned potential PET-MAD and in another. r²SCAN+rVV10 relaxed the lowest few at each charge in the main cell of 108 sites at Γ, and HSE06, which has no dispersion here, relaxed the lowest few of those, and each charge's shape at the next. r²SCAN+rVV10 also tried HSE06's lowest. rev-vdW-DF2 relaxed only r²SCAN+rVV10's lowest, or failing that HSE06's. Each of these three functionals has its own lattice, which is held. Forces were brought under 0.025 eV/Å. The charges from −2 to +2 were tried. The screened hybrid is a single point on HSE06's structure. It is r²SCAN with a share of exact exchange that follows the sheet's calculated screening, from 5% at short range to 100% at long range. Spin–orbit coupling is only in the values that name it, which are single points with any moment along the normal. Each listed charge's lowest state in the main cell was tested by our DFT code's search for lower electronic states. A charged cell is corrected to a lone defect by our own form of the dielectric-slab correction (after Komsa and others, Phys. Rev. X 4, 031044), with r²SCAN+rVV10's static polarisabilities and the far atoms' potentials.", "lab_check_and_known_error": "This kind missed its lab check for levels, sites and ionisation energies, and passed it for the type of doping. The levels were measured by tunnelling in Mo and W dichalcogenides on substrates, while these sheets are free, and are themselves uncertain by 0.1 to 0.35 eV. With spin–orbit shifts added, HSE06's one-electron levels missed 21 measured depths by 0.30 eV on average (14% of the gap, against a mark of 10%), mostly by being shallower, and ordered 87% of clearly different pairs rightly. Its charge transition levels missed 12 by 0.29 eV (15%), the screened hybrid's by 0.27 (14%), and both ordered only 55% rightly. HSE06 had the measured type of doping in 24 of 26 cases, and the site, shape or spin in 10 of 14, some of them measured on thicker crystals, and two hosts' ionisation energies missed by 3% on average. Before doubtful measurements were set aside those were 25 of 29, 10 of 15 and, for three hosts, 6%. No formation energy was checked against a measurement. In r²SCAN+rVV10, and mostly in Mo and W dichalcogenides, a cell about twice as large moved formation energies and levels by 0.02 eV on average (under 1% of the mean energy or gap), though a shallow carrier's can move by 0.2. In that functional VASP repeated 49 formation energies to 0.02 eV on average (0.7% of their mean size), and 99 levels to under 0.01 eV (0.3% of the gap). In 59 cases from across this kind, a search with three times the starts found an HSE06 state that was over 0.1 eV lower (4% of a typical gap) at 10 of 195 charges, by up to 0.85 eV, though at none in a Mo or W dichalcogenide.", "definitions": "A defect counts as named while its guests stay near their sites and no other atom leaves its own by most of a bond. Other defects of the same atoms, such as swaps, weren't searched in full. Charge transition levels are thermodynamic, between the lowest shapes and spins found at each charge, and include the weakly screened energy of charging a sheet in vacuum. Of the band gaps, only the screened hybrid's and G₀W₀'s have that energy too, so a level just beyond another method's edge (a negative depth) can be inside a free sheet's gap. The screened hybrid's depths can be a few tenths of an eV too large, as its gap is mostly wider than G₀W₀'s and lacks spin–orbit coupling. A substrate or a dielectric would narrow the gap, and make donors and acceptors shallower. A carrier spreads over the cell if its mean weight on the outer half of the atoms is over 60% of that on all. A charge that is only such a carrier isn't counted, and a method that doesn't hold a charge has no value for its levels. A defect that is positive at mid-gap acts as a donor, and one that is negative as an acceptor, while a neutral one may still be a deep trap. There two charges are given where a level lies within 0.1 eV, and a neutral defect's spread carrier counts as given up. The screening length is 2π times the in-plane polarisability. One-electron levels are Kohn–Sham eigenvalues above that method's valence band, aligned by the far atoms with no charge correction. They're among the ten bands on either side of the last filled one, less those that spread over the cell. Without spin or spin–orbit coupling each holds two electrons. HSE06's solid reservoirs have r²SCAN+rVV10's cells, which are scaled to its own minimum unless they hold layers, chains or molecules. In a limit that is rich in one of the host's elements, the monolayer sets the other's, and no further compound is considered. A method in which the monolayer is unstable against its elements has no such limits. Heights count from the bent sheet, and nearest atoms are in Å from the defect's middle, with z along the normal. Moments are Hirshfeld's. A small v is a vacancy.", "notes": ["This semiconducting 2H form of WTe₂ is metastable. In r²SCAN+rVV10 the 1T′ monolayer is 0.12 eV lower for each formula unit.", "At the charge +2, r²SCAN+rVV10 didn't hold a further hole at the defect.", "At the charge +1, r²SCAN+rVV10 didn't hold a further hole at the defect.", "In HSE06 the level to the charge -2 lies well inside the conduction band, and isn't listed.", "In the screened hybrid the charge -1 is stable over less than 0.15 eV, which is within the method's error."], "host_values": {"lattice_constants_Å": {"HSE06": [3.52], "r²SCAN+rVV10": [3.538], "rev-vdW-DF2": [3.541]}, "bonds_in_HSE06_Å": {"W–Te": [2.71]}, "band_gap_eV": {"HSE06": 1.53, "screened hybrid": 1.9, "r²SCAN+rVV10": 1.18, "rev-vdW-DF2": 1.1, "r²SCAN+rVV10 with spin–orbit coupling": 0.86, "G₀W₀ from r²SCAN, on HSE06's structure": 1.71}, "valence_band_from_the_vacuum_eV": {"HSE06": -5.0, "screened hybrid": -5.2, "r²SCAN+rVV10": -4.88, "rev-vdW-DF2": -4.9, "r²SCAN+rVV10 with spin–orbit coupling": -4.59}, "static_screening_length_in_r²SCAN+rVV10_Å": 61.4, "carriers_trapped_by_the_perfect_sheet": {"about": "In the same cells and methods, the sheet with no defect was searched for a pair of holes or of electrons that traps itself, from joined atoms and broken bonds, and in HSE06 for a single carrier, from a few distortions. A positive depth means that they are lower trapped than in the band, and a negative one that the state is metastable. No barrier to trapping was calculated, and none of this was checked against a measurement.", "states": [{"carriers": "an electron", "structure_in_HSE06": "No bond is made or broken. The largest moment is 0.49 μB, on W.", "transition": "(0/-1)", "below_the_conduction_band_eV": {"HSE06": -0.28, "screened hybrid": -0.08}}]}, "formation_energy_eV_per_formula_unit": {"HSE06": -0.39, "r²SCAN+rVV10": 0.01, "rev-vdW-DF2": 0.06}}, "formation_energy_when_neutral_eV": {"from O₂ gas and solid Te (P3_121)": {"HSE06": -1.67, "r²SCAN+rVV10": -2.11, "rev-vdW-DF2": -2.19}, "on the two limits": "They are lower bounds, since a guest's own compounds with the host's elements may form first, which can raise them by several eV.", "W-rich, with O from O₂ gas": {"HSE06": -1.87}, "Te-rich, with O from O₂ gas": {"HSE06": -1.67}}, "charge_with_the_Fermi_level_at_mid_gap": {"HSE06": "0", "screened hybrid": "0", "r²SCAN+rVV10": "0", "rev-vdW-DF2": "0"}, "charges_stable_within_the_gap": {"HSE06": [0], "screened hybrid": [0, -1]}, "charge_transition_levels": [{"transition": "(0/-1)", "from_the_vacuum_eV": {"HSE06": -3.34, "screened hybrid": -3.34}, "above_the_valence_band_eV": {"HSE06": 1.65, "screened hybrid": 1.86}, "below_the_conduction_band_eV": {"HSE06": -0.13, "screened hybrid": 0.04}, "notes_on_the_results": {"caution": ["In HSE06 and the screened hybrid the perfect sheet's own level for trapped electrons is deeper than this one or within 0.2 eV of it, so in this step the defect holds them little better, if at all."]}}], "agreement_of_the_methods": "HSE06, r²SCAN+rVV10 and rev-vdW-DF2 agree on the sign of the formation energy from the elements, and span 0.52 eV, or 24% of the largest. HSE06, screened hybrid, r²SCAN+rVV10 and rev-vdW-DF2 agree on its charge at mid-gap. From the vacuum, the 2 functionals' (0/-1) levels span 0.00 eV, or 0% of HSE06's gap.", "states": [{"charge": 0, "method": "HSE06", "net_spin_μB": 0, "structure": "One O lies 0.89 Å inwards from a site of Te, with 3 W at 2.06 Å. Of the host's atoms, these have drawn together: W–W from 3.52 to 3.14 Å (×3).", "Bader_charges_e": ["O -1.19"], "one_electron_levels_in_the_gap_eV": {"HSE06": [], "r²SCAN+rVV10 with spin–orbit coupling": []}, "nearest_atoms": ["O 0.00 0.00 0.81", "W -1.57 0.91 -0.16", "W 0.00 -1.82 -0.16", "W 1.57 0.91 -0.16", "Te 0.00 0.00 -2.19", "Te -1.71 2.93 1.70", "Te 1.68 -2.94 1.70", "Te 3.39 0.01 1.70", "Te 1.71 2.93 1.70", "Te -1.68 -2.94 1.70", "Te -3.39 0.01 1.70", "W 0.00 4.05 -0.07", "W -3.51 -2.02 -0.07", "W 3.51 -2.02 -0.07"]}, {"charge": -1, "method": "HSE06", "net_spin_μB": 1, "structure": "One O lies 0.85 Å inwards and 0.13 Å sideways from a site of Te, with 3 W at 2.05 Å. Of the host's atoms, these have drawn together: W–W from 3.52 to 3.07 Å (×2) and W–W from 3.52 to 3.14 Å.", "largest_moments_μB": ["W 0.70", "W 0.10", "W 0.10", "W 0.09"], "Bader_charges_e": ["O -1.18"], "one_electron_levels_in_the_gap_eV": {"HSE06": ["0.89: up, filled, 76% on W, 21% on Te"]}, "charge_correction_eV": 0.67, "nearest_atoms": ["O 0.00 0.00 0.83", "W -1.57 0.84 -0.17", "W 1.57 0.84 -0.17", "W 0.00 -1.79 -0.18", "Te 0.00 -0.05 -2.23", "Te 3.36 -0.11 1.69", "Te -3.36 -0.11 1.69", "Te 1.65 -3.11 1.63", "Te -1.65 -3.11 1.63", "Te -1.71 2.84 1.70", "Te 1.71 2.84 1.70", "W 0.00 3.94 -0.08"]}], "run_times": ["r²SCAN+rVV10 single point in our DFT code (36 atoms): 15 s on 4 vCPUs (AMD EPYC).", "r²SCAN+rVV10 rough relaxations of the search, up to eight in turn, in our DFT code, 13 runs (36 atoms): 81 to 2,387 s each on 4 vCPUs (AMD EPYC, Intel Xeon).", "relaxations with a learned potential, and not DFT (36 atoms): 2 s on one shared H100.", "relaxations with the learned potential PET-MAD, and not DFT (36 atoms): 98 s on 16 vCPUs (AMD EPYC).", "r²SCAN+rVV10 single point in our DFT code, 4 runs (108 atoms): 69 to 213 s each on 16 vCPUs (AMD EPYC, Intel Xeon).", "r²SCAN+rVV10 relaxation in our DFT code, 9 runs (108 atoms): 83 to 1,256 s each on 16 vCPUs (AMD EPYC, Intel Xeon).", "HSE06 single point in our DFT code (108 atoms): 20 s on one H200.", "HSE06 relaxation in our DFT code (108 atoms): 20 s on one H200.", "HSE06 relaxation in our DFT code, 6 runs (108 atoms): 19 to 57 s each on one H100.", "HSE06 search for a lower electronic state in our DFT code (108 atoms): 87 s on one H200.", "r²SCAN+rVV10 search for a lower electronic state in our DFT code, 2 runs (108 atoms): 890 to 1,562 s each on 16 vCPUs (Intel Xeon).", "screened hybrid single point in our DFT code (108 atoms): 39 s on one H200.", "screened hybrid single point with a search for a lower electronic state in our DFT code (108 atoms): 55 s on one H200.", "rev-vdW-DF2 single point in our DFT code (108 atoms): 44 s on 16 vCPUs (AMD EPYC).", "rev-vdW-DF2 relaxation with a search for a lower electronic state in our DFT code, 3 runs (108 atoms): 131 to 836 s each on 16 vCPUs (AMD EPYC, Intel Xeon).", "r²SCAN+rVV10 spin–orbit single point in our DFT code (108 atoms): 17 s on one H200.", "r²SCAN+rVV10 spin–orbit single point with a search for a lower electronic state in our DFT code (108 atoms): 25 s on one H200.", "HSE06 search for a lower electronic state in our DFT code, 2 runs (108 atoms): 93 to 110 s each on one H100.", "screened hybrid single point with a search for a lower electronic state in our DFT code (108 atoms): 6,715 s on 32 vCPUs (Intel Xeon).", "screened hybrid single point with a search for a lower electronic state in our DFT code (108 atoms): 78 s on one H100.", "r²SCAN+rVV10 spin–orbit single point with a search for a lower electronic state in our DFT code (108 atoms): 28 s on one H100."]}